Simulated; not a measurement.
{"series": "A free film of monoclinic (P2₁/c) ZrO2 with (010) faces, 6 layers of cations thick, at its crystal's own lattice, with n × (O replaced by NH) on each face of the cell", "what_changes": "the number n", "about": "These values are gathered from the members' own records, and the series may have further members that aren't given here. A pair of members is compared in the methods that have both. The methods disagree on it if two put it in opposite orders, each by more than any stated margin, and it's otherwise too close to tell if one is within that margin. Signs are counted likewise. A percentage is null where the mean size is within the margin. Agreement between methods doesn't show that they're right.", "quantities": [{"quantity": "the mean surface energy of its two faces, against free NH3 and H2O at 0 K, in J/m²", "methods_and_checks": ["Single points, in VASP unless another code is named, on r²SCAN+rVV10 structures that the learned potential PET-MAD searched, at 0 K with static nuclei. One-shot HSE06 is HSE06's energy and levels on r²SCAN+rVV10's orbitals, without self-consistency. It hasn't been checked against measurements. A search with twice the effort, from another seed, found a lower form, by over 0.02 J/m², in 3 of 34 films with an ending or moved ions that keep their phase. The largest gain was 0.09 J/m², or 8% of their mean surface energy. The records give the forms so found, but a film with no such start may have missed as much."], "members": [{"member": "n = 1", "r²SCAN+rVV10": 2.303, "r²SCAN": 2.111, "PBEsol": 2.007, "LDA": 2.238, "one-shot HSE06": 1.977, "HSE06": 1.981}, {"member": "n = 2", "r²SCAN+rVV10": 2.892, "r²SCAN": 2.726, "PBEsol": 2.499, "LDA": 2.725, "one-shot HSE06": 2.512, "HSE06": 2.515}], "agreement": {"margin": 0.02, "all methods": {"on_each_member's_sign": {"agree": 2, "disagree": 0}, "on_each_pair's_order": {"agree": 1, "disagree": 0}}, "r²SCAN against r²SCAN+rVV10": {"on_each_member's_sign": {"agree": 2, "disagree": 0}, "on_each_pair's_order": {"agree": 1, "disagree": 0}, "mean_difference": -0.179, "mean_absolute_difference_as_percent_of_the_mean_size": 6.9, "mean_absolute_difference_in_changes_between_members_as_percent_of_their_mean_size": 4.4}, "PBEsol against r²SCAN+rVV10": {"on_each_member's_sign": {"agree": 2, "disagree": 0}, "on_each_pair's_order": {"agree": 1, "disagree": 0}, "mean_difference": -0.344, "mean_absolute_difference_as_percent_of_the_mean_size": 13.3, "mean_absolute_difference_in_changes_between_members_as_percent_of_their_mean_size": 16.5}, "LDA against r²SCAN+rVV10": {"on_each_member's_sign": {"agree": 2, "disagree": 0}, "on_each_pair's_order": {"agree": 1, "disagree": 0}, "mean_difference": -0.116, "mean_absolute_difference_as_percent_of_the_mean_size": 4.5, "mean_absolute_difference_in_changes_between_members_as_percent_of_their_mean_size": 17.3}, "one-shot HSE06 against r²SCAN+rVV10": {"on_each_member's_sign": {"agree": 2, "disagree": 0}, "on_each_pair's_order": {"agree": 1, "disagree": 0}, "mean_difference": -0.353, "mean_absolute_difference_as_percent_of_the_mean_size": 13.6, "mean_absolute_difference_in_changes_between_members_as_percent_of_their_mean_size": 9.2}, "HSE06 against r²SCAN+rVV10": {"on_each_member's_sign": {"agree": 2, "disagree": 0}, "on_each_pair's_order": {"agree": 1, "disagree": 0}, "mean_difference": -0.349, "mean_absolute_difference_as_percent_of_the_mean_size": 13.5, "mean_absolute_difference_in_changes_between_members_as_percent_of_their_mean_size": 9.3}}}, {"quantity": "the film's energy over the compound's usual crystal, against free NH3 and H2O at 0 K, in meV per cation", "methods_and_checks": ["Single points, in VASP unless another code is named, on r²SCAN+rVV10 structures that the learned potential PET-MAD searched, at 0 K with static nuclei. One-shot HSE06 is HSE06's energy and levels on r²SCAN+rVV10's orbitals, without self-consistency. It hasn't been checked against measurements. A search with twice the effort, from another seed, found a lower form, by over 0.02 J/m², in 3 of 34 films with an ending or moved ions that keep their phase. The largest gain was 0.09 J/m², or 8% of their mean surface energy. The records give the forms so found, but a film with no such start may have missed as much."], "members": [{"member": "n = 1", "r²SCAN+rVV10": 642.0, "r²SCAN": 588.4, "PBEsol": 559.6, "LDA": 623.9, "one-shot HSE06": 551.2, "HSE06": 552.2}, {"member": "n = 2", "r²SCAN+rVV10": 806.3, "r²SCAN": 759.8, "PBEsol": 696.6, "LDA": 759.7, "one-shot HSE06": 700.4, "HSE06": 701.2}], "agreement": {"margin": 3.0, "all methods": {"on_each_member's_sign": {"agree": 2, "disagree": 0}, "on_each_pair's_order": {"agree": 1, "disagree": 0}}, "r²SCAN against r²SCAN+rVV10": {"on_each_member's_sign": {"agree": 2, "disagree": 0}, "on_each_pair's_order": {"agree": 1, "disagree": 0}, "mean_difference": -50.1, "mean_absolute_difference_as_percent_of_the_mean_size": 6.9, "mean_absolute_difference_in_changes_between_members_as_percent_of_their_mean_size": 4.3}, "PBEsol against r²SCAN+rVV10": {"on_each_member's_sign": {"agree": 2, "disagree": 0}, "on_each_pair's_order": {"agree": 1, "disagree": 0}, "mean_difference": -96.0, "mean_absolute_difference_as_percent_of_the_mean_size": 13.3, "mean_absolute_difference_in_changes_between_members_as_percent_of_their_mean_size": 16.6}, "LDA against r²SCAN+rVV10": {"on_each_member's_sign": {"agree": 2, "disagree": 0}, "on_each_pair's_order": {"agree": 1, "disagree": 0}, "mean_difference": -32.3, "mean_absolute_difference_as_percent_of_the_mean_size": 4.5, "mean_absolute_difference_in_changes_between_members_as_percent_of_their_mean_size": 17.3}, "one-shot HSE06 against r²SCAN+rVV10": {"on_each_member's_sign": {"agree": 2, "disagree": 0}, "on_each_pair's_order": {"agree": 1, "disagree": 0}, "mean_difference": -98.3, "mean_absolute_difference_as_percent_of_the_mean_size": 13.6, "mean_absolute_difference_in_changes_between_members_as_percent_of_their_mean_size": 9.2}, "HSE06 against r²SCAN+rVV10": {"on_each_member's_sign": {"agree": 2, "disagree": 0}, "on_each_pair's_order": {"agree": 1, "disagree": 0}, "mean_difference": -97.4, "mean_absolute_difference_as_percent_of_the_mean_size": 13.5, "mean_absolute_difference_in_changes_between_members_as_percent_of_their_mean_size": 9.3}}}, {"quantity": "the film's gap, in eV", "methods_and_checks": ["Single points, in VASP unless another code is named, on r²SCAN+rVV10 structures that the learned potential PET-MAD searched, at 0 K with static nuclei. One-shot HSE06 is HSE06's energy and levels on r²SCAN+rVV10's orbitals, without self-consistency. The crystals' ionisation energies in HSE06, one-shot or self-consistent, against 9 from photoemission on oxides and GaN: 7% off on average (our mark is 10%), and 3 are too large in size; the changes between them are 71% off (mark 50%), and 24 of 27 go the right way. This missed our marks. A search with twice the effort, from another seed, found a lower form, by over 0.02 J/m², in 3 of 34 films with an ending or moved ions that keep their phase. The largest gain was 0.09 J/m², or 8% of their mean surface energy. The records give the forms so found, but a film with no such start may have missed as much. With hydrogen on the faces, the levels depend on which of several nearly tied arrangements is lowest. In 33 of our first 94 watered films with several forms, those within 0.1 eV of each other differed by over 0.5 eV in the vacuum's step, and by up to 1.9 eV, or 30% of an ionisation energy. One-shot gaps are wider than self-consistent ones by 10% in TiO2, 32% in CeO2, and within 5% of them in our other compounds that had both."], "members": [{"member": "n = 1", "r²SCAN+rVV10": 3.35, "one-shot HSE06": 4.38, "HSE06": 4.29}, {"member": "n = 2", "r²SCAN+rVV10": 3.94, "one-shot HSE06": 5.03, "HSE06": 4.94}], "agreement": {"margin": 0.05, "all methods": {"on_each_member's_sign": {"agree": 2, "disagree": 0}, "on_each_pair's_order": {"agree": 1, "disagree": 0}}, "one-shot HSE06 against r²SCAN+rVV10": {"on_each_member's_sign": {"agree": 2, "disagree": 0}, "on_each_pair's_order": {"agree": 1, "disagree": 0}, "mean_difference": 1.06, "mean_absolute_difference_as_percent_of_the_mean_size": 29.1, "mean_absolute_difference_in_changes_between_members_as_percent_of_their_mean_size": 10.2}, "HSE06 against r²SCAN+rVV10": {"on_each_member's_sign": {"agree": 2, "disagree": 0}, "on_each_pair's_order": {"agree": 1, "disagree": 0}, "mean_difference": 0.97, "mean_absolute_difference_as_percent_of_the_mean_size": 26.6, "mean_absolute_difference_in_changes_between_members_as_percent_of_their_mean_size": 10.2}}}, {"quantity": "the crystal's ionisation energy through the film's faces, as their mean, in eV", "methods_and_checks": ["Single points, in VASP unless another code is named, on r²SCAN+rVV10 structures that the learned potential PET-MAD searched, at 0 K with static nuclei. One-shot HSE06 is HSE06's energy and levels on r²SCAN+rVV10's orbitals, without self-consistency. The crystals' ionisation energies in HSE06, one-shot or self-consistent, against 9 from photoemission on oxides and GaN: 7% off on average (our mark is 10%), and 3 are too large in size; the changes between them are 71% off (mark 50%), and 24 of 27 go the right way. This missed our marks. A search with twice the effort, from another seed, found a lower form, by over 0.02 J/m², in 3 of 34 films with an ending or moved ions that keep their phase. The largest gain was 0.09 J/m², or 8% of their mean surface energy. The records give the forms so found, but a film with no such start may have missed as much. With hydrogen on the faces, the levels depend on which of several nearly tied arrangements is lowest. In 33 of our first 94 watered films with several forms, those within 0.1 eV of each other differed by over 0.5 eV in the vacuum's step, and by up to 1.9 eV, or 30% of an ionisation energy. One-shot gaps are wider than self-consistent ones by 10% in TiO2, 32% in CeO2, and within 5% of them in our other compounds that had both."], "members": [{"member": "n = 1", "r²SCAN+rVV10": 6.99, "one-shot HSE06": 7.73, "HSE06": 7.72}, {"member": "n = 2", "r²SCAN+rVV10": 5.95, "one-shot HSE06": 6.68, "HSE06": 6.59}], "agreement": {"margin": 0.05, "all methods": {"on_each_member's_sign": {"agree": 2, "disagree": 0}, "on_each_pair's_order": {"agree": 1, "disagree": 0}}, "one-shot HSE06 against r²SCAN+rVV10": {"on_each_member's_sign": {"agree": 2, "disagree": 0}, "on_each_pair's_order": {"agree": 1, "disagree": 0}, "mean_difference": 0.735, "mean_absolute_difference_as_percent_of_the_mean_size": 11.4, "mean_absolute_difference_in_changes_between_members_as_percent_of_their_mean_size": 1.0}, "HSE06 against r²SCAN+rVV10": {"on_each_member's_sign": {"agree": 2, "disagree": 0}, "on_each_pair's_order": {"agree": 1, "disagree": 0}, "mean_difference": 0.685, "mean_absolute_difference_as_percent_of_the_mean_size": 10.6, "mean_absolute_difference_in_changes_between_members_as_percent_of_their_mean_size": 8.7}}}, {"quantity": "the energy of the change from the bare film, against free NH3 and H2O at 0 K, in eV for each (O replaced by NH)", "methods_and_checks": ["Single points, in VASP unless another code is named, on r²SCAN+rVV10 structures that the learned potential PET-MAD searched, at 0 K with static nuclei. One-shot HSE06 is HSE06's energy and levels on r²SCAN+rVV10's orbitals, without self-consistency. It hasn't been checked against measurements. A search with twice the effort, from another seed, found a lower form, by over 0.02 J/m², in 3 of 34 films with an ending or moved ions that keep their phase. The largest gain was 0.09 J/m², or 8% of their mean surface energy. The records give the forms so found, but a film with no such start may have missed as much."], "members": [{"member": "n = 1", "r²SCAN+rVV10": 1.173, "r²SCAN": 1.21, "PBEsol": 1.131, "LDA": 1.1, "one-shot HSE06": 1.141, "HSE06": 1.145}, {"member": "n = 2", "r²SCAN+rVV10": 1.079, "r²SCAN": 1.119, "PBEsol": 0.977, "LDA": 0.958, "one-shot HSE06": 1.018, "HSE06": 1.019}], "agreement": {"margin": 0.03, "all methods": {"on_each_member's_sign": {"agree": 2, "disagree": 0}, "on_each_pair's_order": {"agree": 1, "disagree": 0}}, "r²SCAN against r²SCAN+rVV10": {"on_each_member's_sign": {"agree": 2, "disagree": 0}, "on_each_pair's_order": {"agree": 1, "disagree": 0}, "mean_difference": 0.0385, "mean_absolute_difference_as_percent_of_the_mean_size": 3.4, "mean_absolute_difference_in_changes_between_members_as_percent_of_their_mean_size": 3.2}, "PBEsol against r²SCAN+rVV10": {"on_each_member's_sign": {"agree": 2, "disagree": 0}, "on_each_pair's_order": {"agree": 1, "disagree": 0}, "mean_difference": -0.072, "mean_absolute_difference_as_percent_of_the_mean_size": 6.4, "mean_absolute_difference_in_changes_between_members_as_percent_of_their_mean_size": 63.8}, "LDA against r²SCAN+rVV10": {"on_each_member's_sign": {"agree": 2, "disagree": 0}, "on_each_pair's_order": {"agree": 1, "disagree": 0}, "mean_difference": -0.097, "mean_absolute_difference_as_percent_of_the_mean_size": 8.6, "mean_absolute_difference_in_changes_between_members_as_percent_of_their_mean_size": 51.1}, "one-shot HSE06 against r²SCAN+rVV10": {"on_each_member's_sign": {"agree": 2, "disagree": 0}, "on_each_pair's_order": {"agree": 1, "disagree": 0}, "mean_difference": -0.0465, "mean_absolute_difference_as_percent_of_the_mean_size": 4.1, "mean_absolute_difference_in_changes_between_members_as_percent_of_their_mean_size": 30.9}, "HSE06 against r²SCAN+rVV10": {"on_each_member's_sign": {"agree": 2, "disagree": 0}, "on_each_pair's_order": {"agree": 1, "disagree": 0}, "mean_difference": -0.044, "mean_absolute_difference_as_percent_of_the_mean_size": 3.9, "mean_absolute_difference_in_changes_between_members_as_percent_of_their_mean_size": 34.0}}}, {"quantity": "the mean surface stress, in N/m", "methods_and_checks": ["Single points, in VASP unless another code is named, on r²SCAN+rVV10 structures that the learned potential PET-MAD searched, at 0 K with static nuclei. One-shot HSE06 is HSE06's energy and levels on r²SCAN+rVV10's orbitals, without self-consistency. It hasn't been checked against measurements. A search with twice the effort, from another seed, found a lower form, by over 0.02 J/m², in 3 of 34 films with an ending or moved ions that keep their phase. The largest gain was 0.09 J/m², or 8% of their mean surface energy. The records give the forms so found, but a film with no such start may have missed as much."], "members": [{"member": "n = 1", "r²SCAN+rVV10": 2.1}, {"member": "n = 2", "r²SCAN+rVV10": 0.22}]}]}